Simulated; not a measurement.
{"formula": "KCo2As2", "space_group": "I4/mmm", "property": "optical response and colour of a metal", "method": {"name": "r²SCAN", "program": "dft", "known_error": "In our tests on 21 metals, its reflectance near 633 nm missed the measured one by 4 percentage points in the median, but by 19 to 28 in copper, TiN and AuAl₂, and in an earlier test by 38 in VN."}, "notes": ["The spectrum is that of independent particles, without local fields or spin–orbit coupling. The free electrons' damping isn't calculated, but taken as 0.1 eV. The transitions between bands are smeared by 0.1 eV, and their lifetimes, which would smooth peaks and dips, are left out.", "A reflectance is a flat surface's at normal incidence, and the colour is that of its mirror reflection in daylight. They and ε are means over polarisations. The film is free-standing and has that mean ε, and the sunlight is AM1.5G. The sphere is far smaller than the wavelength, and a value for a range is a mean over photon energy. The dip is the lowest clear local minimum from 390 to 750 nm, and its place is only rough.", "The lowest plasmon is taken as the first energy at which ε₁ rises through zero with an ε₂ under 2, or under 5 if that zero is sharp. The strongest peak of energy loss can lie far higher. Over 8 eV ε₁ often grazes zero, so the plasmon can be many eV wide, and another zero could have counted. Its energy hasn't been tested against measurement."], "structure": {"cell": {"a": 3.741, "c": 13.666}, "sites": [["K", "2a", 0, 0, 0], ["Co", "4d", 0, 0.5, 0.25], ["As", "4e", 0, 0, 0.3462]], "relaxed_in": "r²SCAN", "starting_structure": "a calculated one from the Materials Project"}, "values": {"unscreened_plasma_energy_of_free_electrons_eV": 3.14, "least_unscreened_plasma_energy_over_polarisations_eV": 1.49, "polarisation_of_plasmon_and_onset": "across c", "lowest_plasmon_eV": 11.55, "interband_onset_eV": null, "reflectance_percent": {"450 nm": 39, "550 nm": 36, "633 nm": 53, "650 nm": 53}, "permittivity_at_633_nm": {"ε1": -2.6, "ε2": 16}, "dip_in_reflectance": {"wavelength_nm": 520, "reflectance_percent": 32}, "interband_ε2": {"0.5 eV": 9.7, "0.75 eV": 10, "1 eV": 10, "1.25 eV": 10, "1.5 eV": 17, "2 eV": 14, "3 eV": 7.0, "5 eV": 6.8}, "plasmonic_quality_−ε1/ε2_at_633_nm": 0.17, "colour_CIELAB": {"L*": 69, "a*": 15, "b*": 2, "C*": 15}, "sunlight_absorbed_by_an_opaque_piece_percent": 57, "daylight_through_a_10_nm_film_percent": 42, "width_of_hyperbolic_range_eV": 0.01, "absorption_of_a_small_sphere_in_water_um2_per_um3": {"400 to 700 nm": 18, "700 to 1350 nm": 6.2}, "mean_interband_ε2_from_800_to_2500_nm": 11}, "ground_state": {"method": "r²SCAN", "program": "dft", "energy_above_hull_meV_per_atom": 0, "magnetic_order": "none"}, "notes_on_the_results": {"notes": ["The free electrons' plasma energy is 3.14 eV (3.7 across c and 1.5 along c). The plasmon is given for light polarised across c, where the crystal conducts best. That polarisation's ε₁ first rises through zero at 0.90 eV, but with an ε₂ of 13 that is too damped to count as a plasmon. The lowest zero that is sharp, or has little loss, is the plasmon at 11.55 eV. By axis, the lowest plasmons are: none under 8 eV (a zero at 0.90 eV is too damped) across c and 2.10 eV (a zero at 0.49 eV is too damped) along c.", "Up to 8 eV, the mean ε₂ of the transitions between bands has local peaks of 19 at 1.8 eV and 7.8 at 5.5 eV. For light polarised across c, the ε₂ of the transitions between bands is already over 1 at 0.3 eV, the lowest energy that is looked at, so no onset is given. A clear window, in which it stays under 1 just above the plasmon, is looked for only where the plasmon lies under 5 eV.", "At 633 nm, by axis, ε is −2.8 + 21i across c and −2.3 + 5.6i along c. Depending on the polarisation, it reflects 57% across c and 44% along c, a contrast of 13 points.", "Between 0.5 and 5 eV, a small sphere of it in water absorbs with its most prominent peak at 2.03 eV, where its cross-section for each volume is 22 μm² per μm³ and ε is −1.3 + 3.6i for the polarisation that absorbs most. By 5 eV that cross-section has risen further, to 49. The sphere's plasmon needs ε₁ near −3.5 and a small ε₂.", "From 2.63 eV to 4.57 eV, ε₁ is negative for one polarisation and positive for another, and that is the widest of several such stretches. But to count as hyperbolic it has to be larger in size than ε₂ in both, and no such range is 0.05 eV wide. Within that stretch it comes nearest at 3.60 eV, where ε is −2.9 + 5.8i across c and 7.9 + 1.0i along c."]}, "run_times": {"this_property": ["r²SCAN single point with independent-particle optics (5 atoms, 800 k-points, 39 empty bands): 6.8 min on 4 vCPUs (AMD EPYC)."]}}